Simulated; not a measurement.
{"formula": "Tl3CuF6", "space_group": "R-3m", "property": "magnetic ground state among collinear orders", "method": {"name": "r²SCAN", "program": "dft", "known_error": "On insulators without a U in our tests, it told rightly whether a magnet has a net moment or is an antiferromagnet in 124 of 135, missed measured ordered moments by 0.4 μB on average, and gave an order to 9 of 22 that really have none. Its competing phases and elements may have used any of our builds. Put on one zero, their energies agreed within 0.13 meV per atom in nine of ten, but about one magnetic run in fifty ended in another state."}, "notes": ["The moments are spins alone, and a site's is that within a sphere whose radius is about 0.4 of its atom's shortest bond.", "The values with spin–orbit coupling rest on a further run, with no atom moved and the spins started along c. All the others leave it out."], "caution": "Some of these results are doubtful; see the notes after them.", "values": {"magnetic_order": "antiferromagnetic", "kind_of_order_is_decided_in_this_method": false, "net_moment_μB_per_formula_unit": 0.0, "site_moments_μB": {"Cu": [1.11, -1.11], "F": [0.11, -0.11]}, "with_spin_orbit": {"sizes_of_spin_moments_μB": {"Cu": 1.1}}, "without_it_on_the_same_k_points": {"sizes_of_spin_moments_μB": {"Cu": 1.11}}, "list_of_orders": [{"order": "the ground state's order (spins opposed in none of the Cu–Cu pairs at 5.96 Å and all at 6.69 Å)", "energy_meV_per_magnetic_atom": -70}, {"order": "spins opposed in 2/3 of the Cu–Cu pairs at 5.96 Å and 1/3 at 6.69 Å", "energy_meV_per_magnetic_atom": -53}, {"order": "spins opposed in 2/3 of the Cu–Cu pairs at 5.96 Å and 2/3 at 6.69 Å", "energy_meV_per_magnetic_atom": -41}, {"order": "parallel spins", "energy_meV_per_magnetic_atom": 0}]}, "structure": {"cell": {"a": 5.963, "c": 17.211}, "sites": [["Tl", "3a", 0, 0, 0], ["Tl", "6c", 0, 0, 0.2281], ["Cu", "3b", 0, 0, 0.5], ["F", "18h", 0.1539, 0.8461, 0.562]], "relaxed_in": "r²SCAN", "starting_structure": "a calculated one from the Open Quantum Materials Database"}, "ground_state": {"method": "r²SCAN", "program": "dft", "energy_above_hull_meV_per_atom": 56}, "notes_on_the_results": {"notes": ["By their coarse meshes of k-points, the list's energies can be several meV off.", "The crystal's relaxation began in space group Fm-3m with 10 atoms in the primitive cell, and didn't keep that symmetry.", "The magnetic order is undecided, since the states that were compared may fill their orbitals differently. The values are for the one that ends lowest. Spins are parallel out to 5.96 Å, and opposed in all of the Cu–Cu pairs at 6.69 Å and in all at 8.96 Å. The spins form alternating (001) layers, 5.7 Å apart. In the usual cubic axes of the undistorted crystal, they are (111) layers.", "This is the lowest state found from 19 collinear starts. The list's distances and energies, per Cu, are from rougher runs with fewer k-points, on one structure close to the final one. With the two compared states relaxed and with the full k-points, this state lies 146 meV per Cu below parallel spins. In the list, the lowest state with parallel spins has a net 2.0 μB per formula unit, and the compared run has 0.4.", "A start with parallel spins that is relaxed from this order's structure ends 57 meV per Cu above it. So the larger difference holds a change of structure, and isn't only a coupling of the spins.", "The starting structure's symmetry leaves electrons in a partly filled degenerate level, which this order's lower symmetry splits. Parallel spins weren't found with it split alike, so the difference between the two isn't a coupling of spins alone.", "Without a U, the gap in r²SCAN of a compound with moments on an open d shell can be several times too narrow."]}}